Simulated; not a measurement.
{"material": "amorphous Si₅₇K₃₀P₁₃ oxide", "nominal_atomic_percent": {"K": 11.47, "O": 61.76, "P": 4.97, "Si": 21.8}, "how_its_cells_were_made": "The learned potential PET-MAD-S 1.6 cooled 6 melts of about 98 atoms (starting temperature 4100 to 4400 K) at 89 to 96 K/ps, with its pressure corrected to DFT's, to 45% of their starting temperature, and then to 300 K in a few ps. VASP, in r²SCAN+rVV10 without spin, then relaxed each glass's atoms and volume at 0 K. Springs kept the hot anions from pairing. So fast a quench leaves more disorder than a real glass has, and the composition may really crystallise or unmix.", "cell": "Number 5 of 6. One cell's values scatter about the glass's.", "atoms_in_the_cell": {"K": 11, "O": 60, "P": 5, "Si": 21}, "structure": {"method": "A learned potential's quench, last relaxed in r²SCAN+rVV10 by our DFT code.", "cubic_cell_side_angstrom": 11.487, "positions_angstrom": {"K": [[8.28, 5.21, 5.1], [0.16, 9.49, 10.91], [2.44, 6.53, 2.25], [3.59, 9.76, 4.14], [7.47, 1.74, 10.07], [3.97, 1.91, 3.26], [4.78, 4.07, 0.12], [7.4, 1.76, 3.14], [5.35, 2.67, 6.68], [7.32, 7.88, 1.9], [11.34, 8.75, 2.87]], "O": [[3.15, 7.6, 9.27], [1.6, 7.44, 11.26], [7.9, 6.12, 9.33], [1.81, 3.01, 10.64], [1.76, 10.91, 5.92], [3.2, 1.68, 5.7], [8.68, 10.91, 10.54], [7.4, 9.47, 4.44], [4.02, 6.62, 11.43], [6.21, 3.65, 4.19], [1.21, 1.41, 7.54], [6.84, 3.76, 8.58], [7.07, 9.49, 8.91], [2.35, 5.39, 10.04], [9.11, 1.06, 1.04], [9.55, 3.65, 1.24], [4.57, 10.25, 8.63], [11.46, 4.67, 11.24], [5.18, 8.05, 7.57], [7.99, 0.35, 5.36], [9.06, 3.92, 10.16], [9.6, 2.16, 5.73], [6.13, 6.09, 3.54], [10.11, 11.39, 6.6], [10.21, 2.09, 3.22], [9.69, 9.77, 8.37], [0.32, 6.45, 3.91], [1.99, 9.97, 1.9], [1.4, 10.44, 8.49], [0.35, 4.36, 8.67], [4.27, 4.53, 2.75], [3.38, 6.2, 7.05], [4.5, 5.0, 5.24], [0.62, 1.56, 4.96], [8.24, 1.26, 7.69], [8.72, 8.58, 6.43], [9.51, 9.87, 1.4], [3.15, 0.8, 9.25], [11.1, 4.03, 4.81], [8.91, 8.36, 10.38], [0.04, 9.05, 6.75], [9.32, 4.65, 7.69], [3.26, 7.14, 4.68], [4.45, 11.01, 1.57], [0.68, 0.76, 10.17], [2.44, 0.93, 0.73], [5.65, 11.49, 4.21], [8.85, 7.5, 4.03], [5.36, 0.17, 10.67], [5.82, 1.85, 1.14], [9.35, 6.11, 0.04], [3.13, 10.26, 10.92], [2.02, 5.0, 5.38], [2.67, 8.71, 6.95], [7.05, 10.94, 1.11], [0.11, 2.0, 0.95], [10.47, 6.57, 9.08], [11.33, 5.92, 6.57], [6.18, 10.33, 6.58], [9.91, 9.71, 4.86]], "P": [[3.27, 5.91, 5.5], [8.72, 8.72, 4.85], [2.8, 6.83, 10.61], [5.35, 4.83, 3.76], [8.96, 0.92, 6.45]], "Si": [[10.76, 5.37, 7.97], [4.06, 11.1, 9.89], [1.1, 4.38, 10.12], [10.83, 2.46, 4.68], [10.03, 9.69, 6.72], [8.65, 10.97, 0.72], [1.46, 9.77, 7.01], [9.85, 4.57, 11.43], [2.93, 10.82, 0.99], [10.14, 2.16, 1.6], [5.68, 0.32, 0.81], [1.8, 1.1, 6.01], [9.16, 6.82, 10.05], [3.61, 7.66, 7.73], [8.56, 9.68, 9.49], [1.27, 1.67, 11.39], [0.41, 5.45, 5.08], [6.69, 10.81, 5.13], [1.59, 0.54, 8.83], [8.15, 4.54, 8.87], [5.81, 9.52, 7.91]]}}, "density": {"method": "The volume that VASP's r²SCAN+rVV10 gave after the learned potential's quench.", "known_error": "It was 4% from the measured density (root mean square) in 45 oxide glasses and dense films.", "g_per_cm3": 2.34}, "thermal_conductivity": {"method": "Calculated by the harmonic theory of Allen and Feldman, in r²SCAN+rVV10 without spin, by our plane-wave PAW DFT code. That relaxed the cell's atoms again at its volume, to 0.003 eV/Å, and found its force constants by perturbation theory, at 500 eV and Γ. They were interpolated to 4×4×4 wavevectors, with the long-ranged forces of the Born charges. A mode's diffusivity sums its couplings to the others by the heat flux, and we gave that sum's delta function a Gaussian's standard deviation of 1.4 meV, which is four spacings of the lower half of the modes. The modes have Bose–Einstein statistics, and the structure is frozen at every temperature. Anharmonicity, the long free paths of sound waves, any electrons' heat and a film's interfaces are left out.", "known_error": "It usually reads low, and it failed its check on films. For about 55 bulk oxide glasses at room temperature, it gave a median 0.8 of the measured value, and 0.65 to 1.1 for eight in ten. About a quarter of those were measured as diffusivities, which we multiplied by our own heat capacities. For 19 oxide and nitride films the median was 0.8 too, but that range was 0.5 to 1.6, and it predicted the changes between one laboratory's films no better than assuming none. In–Zn and In–Ga–Zn oxides read 0.45 to 0.75, and no oxide of Hf or Zr could be checked. Other temperatures are nearly unchecked, and the cold values can be much lower still, as Si₃N₄'s was at 100 K.", "at_300_k_w_per_m_k": 0.588, "along_x_y_and_z_at_300_k_w_per_m_k": [0.636, 0.58, 0.55], "by_temperature_w_per_m_k": {"100 K": 0.34, "150 K": 0.438, "200 K": 0.504, "250 K": 0.552, "300 K": 0.588, "400 K": 0.64, "500 K": 0.673, "600 K": 0.696}}, "dielectric_response": {"method": "Perturbation theory in r²SCAN+rVV10 by our DFT code, on a shifted 2×2×2 mesh, with the ions' part from the harmonic modes at Γ. One soft mode can dominate that part in a cell.", "known_error": "These weren't themselves checked against measurements. In 356 oxide cells both constants were a median 2% above those of a method in VASP, whose static constant erred by about 25% against measured oxides. That one was 1.6 to 1.8 times too high for five of nine films with much La or Zr, and only 0.4 to 0.6 of the four highest measured constants, those of Nb₂O₅, SrTa₂O₆, LaLuO₃ and a bismuth borate.", "electronic_dielectric_constant": 2.19, "static_dielectric_constant": 5.45, "mean_born_charges_e": {"K": 1.18, "O": -1.57, "P": 3.2, "Si": 3.1}}, "run_times": ["r²SCAN+rVV10 relaxation, perturbation theory with a field and Allen–Feldman sums in our DFT code (97 atoms): 466 s on 16 vCPUs (AMD EPYC)."]}